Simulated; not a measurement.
{"formula": "C2H6Br3InSe", "space_group": "Pnma", "property": "spin–orbit splittings at the band edges", "method": {"name": "r²SCAN with spin–orbit coupling", "program": "dft", "known_error": "In our tests on 11 semiconductors with no atom heavier than tellurium, r²SCAN's split-off energies were typically 5% under the measured ones (in Carrier and Wei, arXiv:cond-mat/0403409), while its gaps are usually too narrow, and its spin splittings have had only one test against measurement (Sakano et al., arXiv:1205.3005)."}, "notes": ["The bands, and so the gap, were made self-consistent with spin–orbit coupling, with no atom moved.", "The crystal has an inversion, which with time reversal keeps every level twofold, so no band's spins are split.", "Coordinates of k are in the reciprocal axes of the conventional cell.", "The remaining notes are on the crystal's structure and ground state.", "In a crystal of molecules, the gap in r²SCAN+rVV10 was typically 35 to 45% narrower than by G₀W₀ in our tests."], "values": {"r²SCAN_gap_without_the_coupling_eV": 3.6, "r²SCAN_gap_with_the_coupling_eV": 3.56, "valence_top_at": "near k = (0, 0.29, 0)", "conduction_bottom_at": "near k = (0, 0.17, 0)", "valence_spin_splitting_meV": 0, "valence_spin_splitting_coefficient_α_eV_Å": 0, "conduction_spin_splitting_meV": 0, "conduction_spin_splitting_coefficient_α_eV_Å": 0}, "structure": {"cell": {"a": 13.412, "b": 10.157, "c": 6.726}, "sites": [["In", "4c", 0.2359, 0.25, 0.1676], ["C", "8d", 0.0673, 0.1078, 0.8266], ["H", "8d", 0.0211, 0.1263, 0.9565], ["H", "8d", 0.0237, 0.1081, 0.6902], ["H", "8d", 0.1089, 0.0166, 0.8409], ["Se", "4c", 0.1641, 0.25, 0.7993], ["Br", "4c", 0.4234, 0.25, 0.1637], ["Br", "8d", 0.1708, 0.0433, 0.3297]], "relaxed_in": "r²SCAN+rVV10", "starting_structure": "a measured one from the Crystallography Open Database"}, "ground_state": {"method": "r²SCAN+rVV10", "program": "dft", "energy_above_hull_meV_per_atom": 43, "magnetic_order": "none"}, "notes_on_the_results": {"notes": ["Without the coupling, neither edge is a threefold level that lies clear of the other bands, so no split-off energy is given."]}, "run_times": {"this_property": ["r²SCAN single point (52 atoms, 12 k-points): 29 s on 4 vCPUs (Intel Xeon).", "r²SCAN single point (52 atoms, 54 k-points): 12 s on 16 vCPUs (AMD EPYC).", "r²SCAN single point with band energies, 2 runs (52 atoms, 12 k-points): 18 s (bands at 40 k-points) and 34 s (bands at 12 k-points) on 16 vCPUs.", "r²SCAN+SOC single point with band energies (52 atoms, 12 k-points, with a search for the band edges over many further k-points): 24 s on 16 vCPUs (AMD EPYC).", "Together these used 25 vCPU-minutes."]}}